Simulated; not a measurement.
{"formula": "Mn3WO6", "space_group": "R3", "property": "Bader charges", "method": {"name": "r²SCAN+U (U = 1.7 eV on Mn and 3 eV on W), with Bader's analysis of the density", "program": "our DFT code", "known_error": "In our tests on over 100 crystals, our DFT code's and VASP's mean charges of an element differed by 0.01 e in the median, and by about 0.3 e at most, in perchlorates, where our DFT code's match a calculation with all the electrons."}, "notes": ["Sites are numbered by element in the order of the structure's list, and are given only where an element's atoms differ by 0.05 e or more.", "A Bader charge is not an oxidation state: in a salt it's usually smaller, and in an alloy it also counts how the atoms share the space.", "Our own script averages the atoms' charges, and gives any maximum of the density on a bond between two like atoms of a non-metal or metalloid to those atoms.", "The values leave out spin–orbit coupling.", "The remaining notes are on the crystal's structure and ground state.", "In our tests on oxides of divalent Mn or Ni, the gap in r²SCAN with a U was mostly too narrow, by up to 1.8 eV.", "r²SCAN+U can choose the wrong magnetic order, or give one to a crystal that really has none."], "values": {"mean_charges_e": {"Mn": 1.56, "W": 3.16, "O": -1.31}, "charges_of_unlike_sites_e": {"O1": -1.27, "O2": -1.34}, "mean_basin_volumes_Å3": {"Mn": 10.1, "W": 8.7, "O": 12.7}}, "structure": {"cell": {"a": 5.325, "c": 14.071}, "sites": [["Mn", "3a", 0, 0, 0], ["Mn", "3a", 0, 0, 0.2254], ["Mn", "3a", 0, 0, 0.505], ["W", "3a", 0, 0, 0.7167], ["O", "9b", 0.011, 0.3783, 0.4489], ["O", "9b", 0.0575, 0.6812, 0.2903]], "relaxed_in": "r²SCAN+U (U = 1.7 eV on Mn and 3 eV on W)", "starting_structure": "a calculated one from the Open Quantum Materials Database"}, "ground_state": {"method": "r²SCAN+U", "program": "our DFT code", "energy_above_hull_meV_per_atom": 9, "magnetic_order": "ferrimagnetic"}, "run_times": {"this_property": ["Our DFT code, r²SCAN+U single point with Bader charges (10 atoms, 392 k-points, spin-polarised): 22 s on 16 vCPUs (AMD EPYC)."]}}